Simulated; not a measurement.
{"formula": "VMnAl2", "space_group": "F-43m", "property": "magnetic ground state among collinear orders", "method": {"name": "r²SCAN", "program": "dft", "known_error": "On metals of V to Ni other than oxides and halides in our tests, it told rightly whether a magnet has a net moment or is an antiferromagnet in 82 of 96, made strong magnets' net moments 14% too large on average, and gave moments to 13 of 22 that have no magnetic order. Its competing phases and elements may have used any of our builds. Put on one zero, their energies agreed within 0.13 meV per atom in nine of ten, but about one magnetic run in fifty ended in another state."}, "notes": ["The moments are spins alone, and a site's is that within a sphere whose radius is about 0.4 of its atom's shortest bond.", "A label such as Al2 counts that element's sites, in the structure's order.", "Moments that are too large can reverse the polarisation's sign, as they do in iron.", "In our tests r²SCAN made most magnetic metals' net moments too large, a few by over half. A weak moment can be several times too large, and even a large one may not be real."], "caution": "Some of these results are doubtful; see the notes after them.", "values": {"magnetic_order": "ferrimagnetic", "kind_of_order_is_decided_in_this_method": true, "net_moment_μB_per_formula_unit": 0.26, "magnetisation_T": 0.054, "site_moments_μB": {"V": -2.04, "Mn": 2.84, "Al2": -0.08}, "spin_polarisation_at_fermi_level_percent": -62, "list_of_orders": [{"order": "the ground state's order (spins opposed in all of the Mn–V pairs at 2.62 Å and none of the Mn–Mn pairs at 4.28 Å)", "energy_meV_per_magnetic_atom": 0}, {"order": "spins opposed in 3/4 of the Mn–V pairs at 2.62 Å and half of the Mn–Mn pairs at 4.28 Å (1.0 μB on V)", "energy_meV_per_magnetic_atom": 210}, {"order": "spins opposed in 2/3 of the Mn–Mn pairs at 4.28 Å (no moment on V and 2.1 μB on Mn)", "energy_meV_per_magnetic_atom": 250}]}, "structure": {"cell": {"a": 6.058}, "sites": [["V", "4a", 0, 0, 0], ["Mn", "4c", 0.25, 0.25, 0.25], ["Al", "4b", 0.5, 0.5, 0.5], ["Al", "4d", 0.75, 0.75, 0.75]], "relaxed_in": "r²SCAN", "starting_structure": "a calculated one from the Open Quantum Materials Database"}, "ground_state": {"method": "r²SCAN", "program": "dft", "energy_above_hull_meV_per_atom": 59}, "notes_on_the_results": {"notes": ["By their coarse meshes of k-points, the list's energies can be several meV off.", "The polarisation is averaged over about 0.1 eV, and is negative since it favours the minority spin.", "Spins are opposed in all of the Mn–V pairs at 2.62 Å.", "This is the lowest state found from eight collinear starts. The list's distances and energies, per V or Mn atom, are from rougher runs with fewer k-points, on the structure relaxed from parallel spins. Some spins of a parallel start turned over by themselves, so there is no relaxed parallel state to compare with. The list leaves out the state without moments, which lies at +304.", "It isn't a half-metal: the minority spin has a gap of 0.47 eV, but the Fermi level lies 0.16 eV below it."]}}